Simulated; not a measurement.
{"series": "O on Sb in GaSb", "what_changes": "the dopant's concentration, and with it the shape of its ordered array", "about": "These values are gathered from the members' own records, and the series may have further members that aren't given here. A pair of members is compared in the methods that have both. The methods disagree on it if two put it in opposite orders, each by more than any stated margin, and it's otherwise too close to tell if one is within that margin. Signs are counted likewise. A percentage is null where the mean size is within the margin. Agreement between methods doesn't show that they're right.", "quantities": [{"quantity": "the lattice's mean linear strain over the dopants' density, in Å³", "methods_and_checks": ["r²SCAN in VASP 6.6.1 (our patched build): the stress of an ordered supercell, relaxed at the undoped lattice, over the host's stiffness. Against measured lattices, for 17 dopants in Si, Ge, diamond, GaAs, GaSb and two oxides, the median error in the strain over the dopants' density was 0.25 Å³, or 9%, with every sign right, which passed our check. In those oxides, Nb's in SrTiO₃ was 1% too large, and Sn's in In₂O₃ 37% too small. It has no layered host."], "members": [{"member": "1.56% of the Sb sites (2.7×10²⁰ cm⁻³)", "note": "It lowers its site's symmetry to the point group 3m. Another site or form lies close, and the other methods might prefer it. In r²SCAN, TASK and LAK a band edge isn't well defined.", "r²SCAN": -8.05}, {"member": "3.12% of the Sb sites (5.5×10²⁰ cm⁻³)", "note": "It lowers its site's symmetry to the point group 3m. Another site or form lies close, and the other methods might prefer it. In r²SCAN, TASK and LAK its carriers are neither clearly free nor clearly bound. In r²SCAN, TASK and LAK a band edge isn't well defined.", "r²SCAN": -8.0}, {"member": "6.25% of the Sb sites (1.1×10²¹ cm⁻³)", "note": "It lowers its site's symmetry to the point group 3m. Another site or form lies close, and the other methods might prefer it. In HSE06, r²SCAN, TASK and LAK its carriers are neither clearly free nor clearly bound. In HSE06, r²SCAN, TASK and LAK a band edge isn't well defined.", "r²SCAN": -8.01}]}]}